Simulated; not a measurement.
{"formula": "Hf2MoNi", "space_group": "Fm-3m", "property": "optical response and colour of a metal", "method": {"name": "r²SCAN", "program": "dft", "known_error": "In our tests on 21 metals, its reflectance near 633 nm missed the measured one by 4 percentage points in the median, but by 19 to 28 in copper, TiN and AuAl₂, and in an earlier test by 38 in VN."}, "notes": ["The spectrum is that of independent particles, without local fields or spin–orbit coupling. The free electrons' damping isn't calculated, but taken as 0.1 eV. The transitions between bands are smeared by 0.1 eV, and their lifetimes, which would smooth peaks and dips, are left out.", "A reflectance is a flat surface's at normal incidence, and the colour is that of its mirror reflection in daylight. They and ε are means over polarisations. The film is free-standing and has that mean ε, and the sunlight is AM1.5G. The sphere is far smaller than the wavelength, and a value for a range is a mean over photon energy. The dip is the lowest clear local minimum from 390 to 750 nm, and its place is only rough.", "The lowest plasmon is taken as the first energy at which ε₁ rises through zero with an ε₂ under 2, or under 5 if that zero is sharp. The strongest peak of energy loss can lie far higher. Over 8 eV ε₁ often grazes zero, so the plasmon can be many eV wide, and another zero could have counted. Its energy hasn't been tested against measurement."], "structure": {"cell": {"a": 6.463}, "sites": [["Hf", "8c", 0.25, 0.25, 0.25], ["Mo", "4a", 0, 0, 0], ["Ni", "4b", 0.5, 0.5, 0.5]], "relaxed_in": "r²SCAN", "starting_structure": "a calculated one from the Alexandria database"}, "values": {"unscreened_plasma_energy_of_free_electrons_eV": 3.62, "lowest_plasmon_eV": 14.96, "interband_onset_eV": null, "reflectance_percent": {"450 nm": 49, "550 nm": 52, "633 nm": 58, "650 nm": 60}, "permittivity_at_633_nm": {"ε1": -4.7, "ε2": 19}, "dip_in_reflectance": {"wavelength_nm": 400, "reflectance_percent": 42}, "interband_ε2": {"0.5 eV": 85, "0.75 eV": 74, "1 eV": 72, "1.25 eV": 48, "1.5 eV": 33, "2 eV": 18, "3 eV": 13, "5 eV": 13}, "plasmonic_quality_−ε1/ε2_at_633_nm": 0.26, "colour_CIELAB": {"L*": 78, "a*": 3, "b*": 4, "C*": 4}, "sunlight_absorbed_by_an_opaque_piece_percent": 37, "daylight_through_a_10_nm_film_percent": 25, "absorption_of_a_small_sphere_in_water_um2_per_um3": {"400 to 700 nm": 15, "700 to 1350 nm": 3.6}, "mean_interband_ε2_from_800_to_2500_nm": 62}, "ground_state": {"method": "r²SCAN", "program": "dft", "energy_above_hull_meV_per_atom": 92, "magnetic_order": "none"}, "notes_on_the_results": {"notes": ["The mean ε₁ first rises through zero at 0.42 eV, but with an ε₂ of 102 that is too damped to count as a plasmon. The lowest zero that is sharp, or has little loss, is the plasmon at 14.96 eV.", "Up to 8 eV, the mean ε₂ of the transitions between bands has a local peak of 20 at 3.7 eV. It is already over 1 at 0.3 eV, the lowest energy that is looked at, so no onset is given. A clear window, in which it stays under 1 just above the plasmon, is looked for only where the plasmon lies under 5 eV.", "Between 0.5 and 5 eV, a small sphere of it in water absorbs with its most prominent peak at 4.20 eV, where its cross-section for each volume is 32 μm² per μm³ and ε is −0.83 + 14i. By 5 eV that cross-section has risen further, to 40. The sphere's plasmon needs ε₁ near −3.5 and a small ε₂."]}, "run_times": {"this_property": ["r²SCAN single point with independent-particle optics (4 atoms, 1,024 k-points, 85 bands, k·p interpolation between the k-points): 45 s on 4 vCPUs (Intel Xeon)."]}}